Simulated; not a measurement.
{"material": "amorphous SiO₂/largely crystalline HfO₂ with an oxide layer of 75% Th and 25% Ba", "family": "dipole layers between amorphous silica and largely crystalline hafnia", "design": {"dopant": "Th", "codopant": "Ba", "share": 25}, "added_cations_1e14_per_cm2": {"Ba": 1.81, "Th": 5.44}, "method": "Learned potentials made this structure. NEP89 quenched the two films, and PET-MAD relaxed them, and then, with every mass set to 25 u, melted the middle of the stack at 5000 K, held it at 3200 K for 4.5 ps, cooled it to 1400 K in 9 ps and then to 100 K, and relaxed it. r²SCAN at 500 eV (PAW, Γ point, dipole correction) then relaxed it for up to 12 steps, towards 0.12 eV/Å. Atoms tagged 0 stayed where the potentials put them, and those tagged 2 moved as one body. The undoped stacks' and crystalline oxides' values were calculated beforehand in the DFT code, with the same PAW files. A threshold shift is the vacuum step of a blank, which is the same stack with a layer of HfO₂, less this stack's.", "check_against_measurements": "This method missed its check: for six elements, differences between mean shifts were 0.32 V off, where 0.25 was allowed and predicting no change gives 0.44. That supports a large change's direction, and not its size. The other quantities are unchecked. No measured shift was compared for Ba. No measured shift was compared for Th.", "limits": "There is no silicon channel, gate metal or fixed charge, and the layer was put at the interface by hand. The potentials have no explicit long-range electrostatics. PET-MAD's energies favour large dipoles more than r²SCAN's do, so it probably exaggerates differences between layers. The slab's free faces can set its gap. The melt's height is fixed by an assumed volume for each oxide, which the added thickness mostly repeats.", "note": "This is one small glass. Its step scatters from glass to glass by 0.6 to 1.2 V, depending on the layer, so only the mean of many is a prediction. A state's shares are as the DFT code divides it among the atoms, and another division would give other shares.", "zero_of_the_shifts": "The blank only adds HfO₂ to HfO₂, which should shift nothing, yet its vacuum step lies 0.26 ± 0.05 V from that of the stack with no layer, for an unknown cause. So the zero of these shifts is unsure by about that much, and those from the blank were mostly more negative than the measured ones.", "threshold_shift_of_all_cells_V": {"mean": -0.793, "standard_error": 0.072, "cells": 128, "mean_from_the_stack_with_no_layer": -0.529}, "r2SCAN": {"vacuum_step_hafnia_less_silica_eV": -0.538, "slab_gap_eV": 4.201, "highest_filled_state_shares": {"O": 0.96, "Si": 0.0, "Hf": 0.04, "Th": 0.0, "Ba": 0.0}, "lowest_empty_state_shares": {"O": 0.51, "Si": 0.04, "Hf": 0.24, "Th": 0.18, "Ba": 0.03}, "threshold_shift_V": -0.21, "largest_force_left_eV_per_angstrom": 0.667, "dopants": {"Ba": {"effective_coordination_number": 6.76, "oxygen_bond_angstrom": 2.792, "share_of_its_oxygens_on_Si": 0.43, "share_of_its_oxygens_on_Hf": 0.5}, "Th": {"effective_coordination_number": 4.97, "oxygen_bond_angstrom": 2.304, "share_of_its_oxygens_on_Si": 0.38, "share_of_its_oxygens_on_Hf": 0.5}}, "Si_O_Si_bridges": 43, "oxygens_on_one_Si": 10, "O_O_bonds": 0}, "structure_from_the_learned_potentials": {"cell_angstrom": [10.5, 10.5, 30.0], "elements": "O Si Si O Si Si O O O O O O O O Si Si O Si O O Si O Si O O O O O O O O O Si Si Si Si O Si O O O O O O O O O Si Si Si O O Si O Si Si Si O O Si O Si O O O O O O O O Si O O O O Hf O Hf Hf O O Hf O O Hf O O O O O O O O O Hf O O O O Hf Hf O Hf Hf Hf O O Hf O Hf O O Hf Hf Hf O Hf O Hf Hf O Hf O O O O O O O O O O O O Hf O O Hf O O Hf Hf O O Th O O Th Ba O O Ba O O O O O O Th O O O Th Th O Th", "tags": "0011110101001001111010101000011110000011100111111000010001011110000010012121122121112112222211121212122112222122222112121111111221211112222112121111111111111111111111", "positions_angstrom": [[3.792, 8.636, 7.858], [7.759, 6.128, 6.125], [9.699, 1.337, 9.744], [6.54, 9.486, 12.522], [10.402, 8.814, 9.085], [2.266, 9.03, 11.109], [2.529, 9.743, 5.929], [4.121, 5.462, 10.095], [0.84, 8.974, 7.732], [9.564, 7.424, 9.123], [9.82, 1.981, 8.261], [0.315, 0.647, 6.241], [0.802, 8.696, 10.437], [5.934, 2.507, 5.835], [5.158, 8.145, 8.599], [5.967, 0.462, 12.068], [10.497, 3.654, 12.918], [3.219, 0.964, 9.324], [4.35, 0.628, 12.382], [5.305, 6.587, 8.217], [0.387, 2.124, 12.538], [7.894, 6.068, 7.736], [5.407, 6.317, 13.982], [7.062, 10.428, 5.789], [6.362, 3.166, 9.858], [6.581, 5.103, 5.677], [7.075, 1.338, 7.987], [5.059, 8.904, 5.552], [7.426, 7.683, 5.716], [5.165, 8.019, 10.22], [2.933, 7.562, 11.291], [6.205, 0.599, 10.469], [7.776, 3.632, 10.582], [0.003, 4.905, 6.264], [1.467, 10.311, 7.014], [2.9, 5.617, 6.058], [6.392, 8.9, 7.857], [5.436, 4.038, 6.142], [6.269, 4.989, 14.309], [6.325, 5.188, 17.772], [8.521, 2.172, 10.456], [0.161, 3.307, 6.111], [8.515, 2.015, 5.938], [7.62, 4.17, 12.07], [1.995, 1.97, 12.878], [0.303, 1.475, 10.972], [3.148, 2.085, 10.523], [6.75, 9.007, 14.071], [6.089, 1.668, 9.237], [7.073, 1.446, 6.368], [10.377, 5.223, 7.863], [4.625, 1.343, 8.566], [3.629, 8.592, 6.222], [8.664, 4.82, 9.838], [6.535, 8.962, 6.218], [9.963, 1.967, 6.641], [4.356, 5.309, 8.482], [4.243, 3.177, 12.938], [9.2, 5.596, 5.543], [3.459, 2.019, 12.154], [3.074, 10.035, 10.124], [4.337, 6.816, 11.005], [9.541, 10.193, 9.463], [1.372, 5.433, 5.59], [4.016, 4.548, 5.471], [2.956, 5.472, 7.684], [5.168, 4.098, 7.758], [2.117, 0.875, 8.087], [8.282, 9.309, 14.557], [3.246, 7.139, 5.65], [9.157, 5.873, 8.716], [6.734, 1.502, 13.004], [4.302, 7.43, 24.529], [3.818, 5.845, 19.655], [0.805, 10.244, 24.484], [5.992, 1.683, 20.587], [6.186, 2.597, 18.902], [0.804, 3.624, 22.994], [4.305, 8.876, 23.007], [0.935, 5.98, 20.152], [6.056, 5.039, 22.512], [2.654, 7.039, 20.619], [2.403, 3.04, 18.707], [7.08, 1.344, 16.215], [4.303, 3.624, 22.996], [4.194, 0.338, 17.249], [3.98, 2.976, 15.92], [6.056, 10.289, 22.522], [0.803, 4.99, 24.469], [7.802, 10.244, 24.483], [7.806, 4.991, 24.469], [2.554, 5.038, 22.513], [7.809, 3.335, 20.856], [9.184, 2.913, 18.542], [0.842, 9.358, 18.941], [7.801, 2.186, 24.525], [8.946, 5.504, 19.398], [7.801, 7.431, 24.528], [5.619, 9.634, 15.033], [6.053, 6.286, 24.099], [6.167, 10.22, 16.914], [4.302, 2.184, 24.527], [0.804, 8.878, 23.009], [2.709, 2.051, 20.487], [7.498, 4.108, 18.915], [2.555, 2.51, 22.712], [9.554, 7.763, 22.717], [7.804, 8.877, 23.008], [9.553, 10.29, 22.528], [4.1, 9.599, 19.183], [6.053, 7.763, 22.716], [2.553, 10.29, 22.525], [9.553, 6.285, 24.099], [9.552, 1.043, 24.108], [2.553, 6.286, 24.099], [0.764, 2.799, 20.833], [9.63, 6.974, 20.574], [0.804, 2.186, 24.524], [9.413, 2.013, 20.412], [6.053, 1.039, 24.106], [2.552, 8.169, 18.865], [9.464, 8.315, 16.108], [0.798, 8.442, 20.888], [0.25, 8.598, 14.549], [4.259, 0.701, 20.471], [7.839, 0.766, 20.694], [7.987, 8.311, 20.866], [9.553, 2.511, 22.714], [4.308, 10.242, 24.481], [6.182, 10.272, 19.055], [4.305, 4.99, 24.47], [4.128, 8.516, 20.873], [0.286, 3.645, 16.288], [2.25, 0.379, 19.101], [8.125, 9.63, 19.415], [9.554, 5.038, 22.512], [6.052, 2.511, 22.713], [7.802, 3.625, 22.995], [2.554, 7.764, 22.717], [4.309, 3.131, 20.942], [2.916, 1.854, 17.14], [2.554, 1.041, 24.107], [9.882, 0.295, 19.331], [0.804, 7.43, 24.528], [8.737, 5.289, 13.705], [2.207, 5.571, 17.093], [6.628, 7.394, 14.122], [4.388, 6.215, 17.583], [2.624, 9.347, 15.099], [9.283, 6.426, 15.702], [5.015, 8.395, 17.694], [2.292, 4.466, 14.508], [4.175, 6.508, 14.994], [1.435, 1.209, 16.074], [7.978, 9.329, 17.299], [9.305, 7.149, 12.596], [9.626, 8.114, 18.907], [0.584, 9.121, 17.003], [0.673, 4.648, 18.287], [8.32, 3.356, 14.953], [1.791, 9.548, 12.547], [10.092, 1.097, 13.554], [6.013, 2.773, 14.64], [9.942, 9.192, 12.701], [4.946, 6.381, 12.416], [9.635, 1.895, 15.841]]}, "structure_after_r2SCAN": {"cell_angstrom": [10.5, 10.5, 30.0], "elements": "O Si Si O Si Si O O O O O O O O Si Si O Si O O Si O Si O O O O O O O O O Si Si Si Si O Si O O O O O O O O O Si Si Si O O Si O Si Si Si O O Si O Si O O O O O O O O Si O O O O Hf O Hf Hf O O Hf O O Hf O O O O O O O O O Hf O O O O Hf Hf O Hf Hf Hf O O Hf O Hf O O Hf Hf Hf O Hf O Hf Hf O Hf O O O O O O O O O O O O Hf O O Hf O O Hf Hf O O Th O O Th Ba O O Ba O O O O O O Th O O O Th Th O Th", "tags": "0011110101001001111010101000011110000011100111111000010001011110000010012121122121112112222211121212122112222122222112121111111221211112222112121111111111111111111111", "positions_angstrom": [[3.792, 8.636, 7.858], [7.759, 6.128, 6.125], [9.728, 1.305, 9.724], [6.634, 9.401, 12.35], [10.419, 8.792, 9.079], [2.3, 9.004, 11.094], [2.529, 9.743, 5.929], [4.089, 5.466, 10.078], [0.84, 8.974, 7.732], [9.56, 7.421, 9.115], [9.82, 1.981, 8.261], [0.315, 0.647, 6.241], [0.869, 8.615, 10.381], [5.934, 2.507, 5.835], [5.158, 8.145, 8.599], [6.021, 0.383, 11.972], [10.537, 3.552, 12.726], [3.224, 0.939, 9.302], [4.404, 0.56, 12.301], [5.305, 6.587, 8.217], [0.456, 2.014, 12.424], [7.894, 6.068, 7.736], [5.55, 6.295, 13.846], [7.062, 10.428, 5.789], [6.392, 3.136, 9.852], [6.581, 5.103, 5.677], [7.075, 1.338, 7.987], [5.059, 8.904, 5.552], [7.426, 7.683, 5.716], [5.181, 8.038, 10.206], [2.996, 7.552, 11.343], [6.239, 0.526, 10.377], [7.811, 3.59, 10.567], [0.003, 4.905, 6.264], [1.467, 10.311, 7.014], [2.9, 5.617, 6.058], [6.392, 8.9, 7.857], [5.436, 4.038, 6.142], [6.367, 4.976, 14.241], [6.255, 5.19, 17.309], [8.567, 2.134, 10.463], [0.161, 3.307, 6.111], [8.515, 2.015, 5.938], [7.641, 4.107, 12.057], [2.057, 1.91, 12.812], [0.408, 1.431, 10.848], [3.152, 2.065, 10.473], [6.82, 8.968, 13.91], [6.088, 1.655, 9.224], [7.073, 1.446, 6.368], [10.377, 5.223, 7.863], [4.625, 1.343, 8.566], [3.629, 8.592, 6.222], [8.667, 4.793, 9.813], [6.535, 8.962, 6.218], [9.963, 1.967, 6.641], [4.356, 5.309, 8.482], [4.325, 3.143, 12.751], [9.2, 5.596, 5.543], [3.511, 1.949, 12.075], [3.092, 10.003, 10.094], [4.386, 6.814, 10.97], [9.561, 10.159, 9.455], [1.372, 5.433, 5.59], [4.016, 4.548, 5.471], [2.956, 5.472, 7.684], [5.168, 4.098, 7.758], [2.117, 0.875, 8.087], [8.336, 9.27, 14.435], [3.246, 7.139, 5.65], [9.157, 5.873, 8.716], [6.814, 1.415, 12.875], [4.193, 7.382, 24.076], [3.753, 5.87, 19.272], [0.696, 10.196, 24.031], [5.872, 1.685, 20.146], [6.092, 2.565, 18.435], [0.695, 3.577, 22.541], [4.196, 8.828, 22.554], [0.807, 6.01, 19.626], [5.947, 4.992, 22.059], [2.522, 7.011, 20.171], [2.262, 3.122, 18.258], [7.077, 1.272, 15.948], [4.194, 3.576, 22.543], [4.119, 0.415, 16.904], [3.956, 3.071, 15.591], [5.947, 10.241, 22.069], [0.694, 4.942, 24.016], [7.692, 10.196, 24.03], [7.697, 4.943, 24.016], [2.445, 4.99, 22.06], [7.704, 3.352, 20.386], [9.121, 2.952, 18.037], [0.748, 9.434, 18.615], [7.692, 2.138, 24.072], [8.756, 5.529, 18.99], [7.692, 7.383, 24.074], [5.614, 9.584, 14.766], [5.944, 6.238, 23.646], [6.055, 10.23, 16.639], [4.193, 2.136, 24.074], [0.695, 8.83, 22.556], [2.592, 2.15, 20.008], [7.396, 4.084, 18.437], [2.445, 2.462, 22.258], [9.445, 7.715, 22.264], [7.695, 8.829, 22.554], [9.443, 10.242, 22.074], [3.959, 9.63, 18.816], [5.944, 7.715, 22.263], [2.444, 10.243, 22.071], [9.444, 6.237, 23.646], [9.443, 0.995, 23.655], [2.444, 6.238, 23.646], [0.649, 2.788, 20.434], [9.523, 6.927, 20.137], [0.695, 2.138, 24.07], [9.318, 2.062, 19.96], [5.944, 0.991, 23.652], [2.41, 8.206, 18.421], [9.415, 8.211, 16.105], [0.665, 8.452, 20.464], [0.222, 8.282, 14.478], [4.116, 0.747, 20.068], [7.749, 0.808, 20.298], [7.895, 8.275, 20.426], [9.444, 2.463, 22.26], [4.199, 10.194, 24.028], [6.055, 10.276, 18.764], [4.196, 4.942, 24.016], [4.003, 8.497, 20.437], [0.364, 3.589, 15.778], [2.127, 0.43, 18.708], [8.01, 9.659, 19.077], [9.445, 4.99, 22.058], [5.943, 2.463, 22.259], [7.693, 3.577, 22.541], [2.445, 7.716, 22.264], [4.228, 3.167, 20.481], [2.848, 1.942, 16.752], [2.444, 0.993, 23.653], [9.761, 0.337, 18.916], [0.695, 7.382, 24.075], [8.887, 5.108, 13.642], [2.164, 5.704, 16.561], [6.774, 7.358, 14.009], [4.301, 6.221, 17.194], [2.604, 9.204, 15.053], [9.518, 6.237, 15.971], [4.865, 8.441, 17.316], [2.35, 4.531, 14.104], [4.254, 6.568, 14.747], [1.435, 1.143, 15.724], [7.802, 9.241, 17.04], [9.396, 6.907, 12.456], [9.578, 8.086, 18.425], [0.372, 9.379, 16.676], [0.404, 4.903, 17.578], [8.33, 3.247, 14.783], [1.789, 9.509, 12.517], [10.118, 0.97, 13.371], [6.034, 2.761, 14.453], [9.977, 8.978, 12.659], [5.137, 6.311, 12.276], [9.674, 1.731, 15.65]]}, "run_times": ["melt and quench of 2 cells with the learned potential PET-MAD, 64 runs (166 atoms): 2,287 to 4,981 s each on 4 vCPUs (AMD EPYC, Intel Xeon).", "r²SCAN relaxation, 128 runs (166 atoms): 161 to 1,592 s each on 16 vCPUs (AMD EPYC, Intel Xeon).", "HSE06 single point, 4 runs (166 atoms): 442 to 631 s each on 16 vCPUs (AMD EPYC)."]}